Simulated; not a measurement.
{"formula": "MnF4", "space_group": "I4_1/a", "property": "orbital make-up of the electronic states", "method": {"name": "r²SCAN+U (U = 1.7 eV on Mn), with Löwdin's projections of the states", "program": "our DFT code", "known_error": "In our tests on eleven compounds of Cr to Ni, VASP's U, which acts on other orbitals than our DFT code's, gave the d states 1 to 9 points more of the valence edge, in one made the lowest empty state another band's, and moved the d states' centre up by up to 0.4 eV and the anion's p down by up to 0.6 in the five where those were compared, while another choice of orbitals often changes a share by 10 to 60% of itself."}, "notes": ["Our DFT code projects the states on free atoms' orbitals, made orthogonal by Löwdin's method, and our own script averages over energy, so counts and shares are approximate.", "A shell's centre is the mean energy of the middle 80% of its filled states, over all its element's atoms, and its marks are the means around their 10% and 90% points. Its count includes its share of the bonds, so a formally empty shell has one too.", "What a shell has below the lowest energy that is counted, as in the 2s bands of N, O and F, is left out, so its count can be short.", "Energies are from the valence-band top, and states are counted down to −12 eV. A shell may have gaps between its marks, so its centre is a mean and needn't be a level. Weight in a distant band can pull a mark far out, and the centre too.", "The U lowers the filled states of the shell that it acts on and raises the empty ones, so these figures depend on its size.", "The shares of the highest filled and the lowest empty state are means over any states that are degenerate with them. Those within 0.3 eV can differ, since a flatter band nearby can outweigh that state.", "The rest of the states lies in shells that aren't named, such as most elements' outer s, or in no orbital, as between the atoms. Most metals' empty p shells aren't projected on, so their neighbours' counts and shares take in part of that weight.", "The remaining notes are on the crystal's structure and ground state.", "In our tests on five chlorides and bromides, the gap in r²SCAN with a U was up to 1.5 eV too narrow. We have tested no fluoride, whose gap may be several eV too narrow.", "r²SCAN+U can choose the wrong magnetic order, or give one to a crystal that really has none."], "caution": "The crystal's structure or ground state is in some doubt; see the notes after the results.", "values": {"filled_shells": {"Mn 3d": {"electrons_per_atom": 4.6, "centre_eV": -3.72, "lower_mark_eV": -5.5, "upper_mark_eV": -0.6}, "F 2p": {"electrons_per_atom": 5.5, "centre_eV": -2.5, "lower_mark_eV": -5.1, "upper_mark_eV": -0.6}}, "shares_within_0.3_eV_of_the_valence_band_top_percent": {"F 2p": 75, "Mn 3d": 24, "the rest": 1}, "shares_within_0.3_eV_of_the_conduction_band_bottom_percent": {"Mn 3d": 64, "F 2p": 31, "the rest": 5}, "shares_of_the_highest_filled_state_percent": {"F 2p": 75, "Mn 3d": 24, "the rest": 1}, "shares_of_the_lowest_empty_state_percent": {"Mn 3d": 66, "F 2p": 30, "the rest": 5}}, "structure": {"origin_choice": 2, "cell": {"a": 12.611, "c": 6.061}, "sites": [["Mn", "16f", 0.1203, 0.12, 0.2634], ["F", "16f", 0.0254, 0.3822, 0.2194], ["F", "16f", 0.0296, 0.3612, 0.7993], ["F", "16f", 0.1128, 0.0206, 0.4535], ["F", "16f", 0.1308, 0.017, 0.0264]], "relaxed_in": "r²SCAN+U (U = 1.7 eV on Mn)", "starting_structure": "a calculated one from the Materials Project"}, "ground_state": {"method": "r²SCAN+U", "program": "our DFT code", "energy_above_hull_meV_per_atom": 0, "magnetic_order": "antiferromagnetic", "kind_of_order_is_decided_in_this_method": false}, "notes_on_the_results": {"notes": ["The remaining notes are on the crystal's structure and ground state.", "The magnetic order is undecided, since the lowest states are too close to rank with confidence.", "The gap depends on the order: in r²SCAN+U and on the same k-points, another state, with a net moment of 3.0 μB per formula unit, has a gap that is 0.26 eV narrower."]}, "run_times": {"this_property": ["Our DFT code, r²SCAN+U single point with density of states (40 atoms, 5×5×5 k-mesh, 10×10×10 k-mesh for the density of states, spin-polarised): 7.3 min on 16 vCPUs (AMD EPYC)."]}}